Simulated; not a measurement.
{"formula": "MgRuSi", "space_group": "P4/nmm", "property": "orbital make-up of the electronic states", "method": {"name": "r²SCAN, with Löwdin's projections of the states", "program": "our DFT code", "known_error": "In our tests on 61 crystals, our DFT code and VASP agreed within 0.05 eV on a centre and 1 point on a share nine times in ten, but another choice of orbitals often changes a share by 10 to 60% of itself, and typically moves a centre by 0.1 eV, or by 0.3 for an early metal's d and 0.7 for a metal's p."}, "notes": ["Our DFT code projects the states on free atoms' orbitals, made orthogonal by Löwdin's method, and our own script averages over energy, so counts and shares are approximate.", "A shell's centre is the mean energy of the middle 80% of its filled states, over all its element's atoms, and its marks are the means around their 10% and 90% points. Its count includes its share of the bonds, so a formally empty shell has one too.", "Energies are from the Fermi level, and states are counted down to −12 eV, or −17 for Si 3p. A shell may have gaps between its marks, so its centre is a mean and needn't be a level. Weight in a distant band can pull a mark far out, and the centre too.", "Densities of states are of both spins, and are converged to about 5%, except beside narrow peaks and in dips. Those at the Fermi level are averaged over about 0.1 eV, so beside a steep edge they take in its tail.", "The rest of the states lies in shells that aren't named, such as most elements' outer s, or in no orbital, as between the atoms. Most metals' empty p shells aren't projected on, so their neighbours' counts and shares take in part of that weight."], "caution": "The crystal's structure or ground state is in some doubt; see the notes after the results.", "values": {"filled_shells": {"Ru 4d": {"electrons_per_atom": 7.8, "centre_eV": -2.39, "lower_mark_eV": -5.1, "upper_mark_eV": -0.6}, "Si 3p": {"electrons_per_atom": 3.2, "centre_eV": -3.28, "lower_mark_eV": -5.2, "upper_mark_eV": -0.8}}, "states_at_the_fermi_level_per_eV_per_atom": 0.39, "mean_states_per_eV_per_atom_in_ranges_from_the_fermi_level": {"−1.5 to 0 eV": 0.87, "−0.3 to 0 eV": 0.52, "0 to 0.3 eV": 0.25, "0 to 1.5 eV": 0.25}, "shares_at_the_fermi_level_percent": {"Ru 4d": 58, "Si 3p": 26, "the rest": 15}, "states_at_the_fermi_level_per_eV_per_atom_of_its_element": {"Ru 4d": 0.68, "Si 3p": 0.31}}, "structure": {"origin_choice": 2, "cell": {"a": 4.122, "c": 5.882}, "sites": [["Mg", "2c", 0.25, 0.25, 0.3244], ["Ru", "2a", 0.75, 0.25, 0], ["Si", "2c", 0.25, 0.25, 0.7958]], "relaxed_in": "r²SCAN", "starting_structure": "a calculated one, made by putting other elements into a structure from the Materials Project or the Crystallography Open Database and relaxing it with the learned potential PET-OMat"}, "ground_state": {"method": "r²SCAN", "program": "our DFT code", "energy_above_hull_meV_per_atom": 11, "magnetic_order": "none"}, "notes_on_the_results": {"notes": ["Within 1.5 eV of the Fermi level the density of states, per eV and atom and averaged over about 0.1 eV, is highest (1.20) at −0.65 eV. It stays above half of that from −1.68 to −0.23 eV, which reaches beyond those 1.5 eV. Within 1.5 eV of the Fermi level it is lowest (0.14) at +0.40 eV.", "The remaining notes are on the crystal's structure and ground state.", "The crystal lies 11 meV per atom above another structure of this formula, one from OQMD in space group Pnma."]}, "run_times": {"this_property": ["Our DFT code, r²SCAN single point with density of states (6 atoms, 486 k-points, 2,816-point k-mesh for the density of states): 22 s on 4 vCPUs (AMD EPYC)."]}}